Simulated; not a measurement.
{"formula": "CsRbCu2Se2", "space_group": "P2_1/m", "property": "Bader charges", "method": {"name": "r²SCAN+rVV10, with Bader's analysis of the density", "program": "our DFT code", "known_error": "In our tests on over 100 crystals, our DFT code's and VASP's mean charges of an element differed by 0.01 e in the median, and by about 0.3 e at most, in perchlorates, where our DFT code's match a calculation with all the electrons."}, "notes": ["A Bader charge is not an oxidation state: in a salt it's usually smaller, and in an alloy it also counts how the atoms share the space.", "Our own script averages the atoms' charges, and gives any maximum of the density on a bond between two like atoms of a non-metal or metalloid to those atoms.", "The remaining notes are on the crystal's structure and ground state.", "r²SCAN+rVV10 puts Cu's and Ag's filled d levels too high, so such a compound's gap is typically 0.6 to 1.1 eV too narrow, and can close."], "structure": {"cell": {"a": 7.997, "b": 5.043, "c": 10.554, "beta": 109.02}, "sites": [["Cs", "2e", 0.2179, 0.25, 0.4301], ["Rb", "2e", 0.2078, 0.25, 0.9277], ["Cu", "4f", 0.4967, 0.5, 0.2372], ["Se", "2e", 0.7457, 0.25, 0.3002], ["Se", "2e", 0.7524, 0.25, 0.823]], "relaxed_in": "r²SCAN+rVV10", "starting_structure": "a calculated one from the Alexandria database"}, "values": {"mean_charges_e": {"Cs": 0.78, "Rb": 0.8, "Cu": 0.16, "Se": -0.95}, "mean_basin_volumes_Å3": {"Cs": 41.5, "Rb": 30.6, "Cu": 20.3, "Se": 42.5}}, "ground_state": {"method": "r²SCAN+rVV10", "program": "our DFT code", "energy_above_hull_meV_per_atom": 1, "magnetic_order": "none"}, "run_times": {"this_property": ["Our DFT code, r²SCAN+rVV10 single point with Bader charges (12 atoms, 96 k-points): 41 s on 16 vCPUs (Intel Xeon)."]}}